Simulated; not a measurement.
{"material": "amorphous La₂O₃", "defect": "Lu in place of La", "method": "These results are calculated by density functional theory, in the hybrid HSE06 unless a key names another functional. The film is modelled by 6 periodic cells, with no surface, which were chosen from 9 for a low energy and a wide gap. First the learned potential PET-MAD-S 1.6 quenched them from the melt at about 400 K/ps, with springs to keep hot anions from pairing. r²SCAN then aged each by keeping whichever of over 100 local disturbances lowered it, and r²SCAN+rVV10 relaxed it to zero stress. Plain r²SCAN then relaxed its atoms once more. Each site is a random La atom of a cell. The film only relaxes about the defect, and isn't melted or annealed with it, so an impurity that was there during growth may be bonded otherwise. Our plane-wave PAW DFT code relaxed each charge at fixed volume and spin, first in r²SCAN (500 eV) from distorted starts and from the neighbouring charges' structures, and then in HSE06 (450 eV) from the best of those, at Γ. Spin–orbit coupling and zero-point motion are left out. Charged cells have Kumagai and Oba's correction, and vertical levels that of Gake et al., both in our own code, with the film's dielectric constants from perturbation theory in r²SCAN, at Γ in one to three of its cells.", "known_error": "In our tests, mostly on vacancies, H and main-group guests in oxides and nitrides, a site's thermodynamic level in HSE06 moved by 0.05 eV in VASP at the same structures (root mean square), by 0.2 in a cell four times as large, and by 0.2 with 60% more starts, which moved a mean of six sites by 0.1. Most hardly moved, and a few by 1 eV or more. Those starts moved HSE06's vertical levels by 0.4 eV, and formation energies in both HSE06 and r²SCAN by 0.2, apart from two sites in Si₃N₄. Where we compared them, HSE06's gaps of such cells lay from about 1.5 eV under measured ones (SiO₂ and AlN) to about 1 over (Nb₂O₅), so whether a level near an edge is in a real film's gap isn't settled.", "check_against_measurements": "In HSE06, eleven vertical levels in amorphous oxides were 0.9 eV from measured absorption, photoemission and detrapping energies (root mean square), which misses our bar of 0.6, though an absorption also has the attraction that these leave out. The error in a change was 1.2 eV, against 2.1 for predicting none. HSE06's thermodynamic levels in two silicate glasses failed against redox potentials in melts: under 80% of pairs were in order, and changes were worse than predicting none. A melt compensates each charge and these cells don't, and the errors follow the defect's charge, by about 1 eV for each unit.", "definitions": "A level is the Fermi level at which two relaxed charges are equal in energy, whatever barrier lies between them. A vertical level keeps the atoms of its first charge, and has no attraction between electron and hole. Each method's edges are its own highest filled and lowest empty levels of the same cell with nothing added. They can be tail states, and they and the film's own traps can lie on the miscoordinated atoms that a fast quench leaves. U is the level at which a charge gains an electron less that at which it loses one. It is given only at sites where every carrier is on or beside the defect, and the spin on the Lu changes in both steps with no bond between anions made or broken, so its mean needn't be the difference of the mean levels. A carrier counts as spread if under about half of it lies in a sphere of 15 atoms' volume. So small a cell can't hold a shallow, hydrogen-like state. A state with no unpaired electron is spin-restricted. Each method has its own state of each charge, which is the lowest that it found, except that one with a spread carrier has to be 0.7 eV lower to count, and one with a carrier trapped elsewhere 0.5 eV. Charges that weren't tried can be lower, as the film itself can trap further carriers. A bond is any contact within 0.45 Å of the covalent radii's sum that no third atom bridges at over 80°. Formation energies have the Fermi level at the method's own valence edge, and exchange atoms with hcp Lu and double hcp La. They leave out what the glass itself gained, where undoing the defect shows a gain. If the Lu held all the change, its formal valence would be the charge plus 3. An atom's spin or share is that in its Voronoi cell.", "charges_tried": ["+1", "0", "−1"], "site": "4 of 6", "place_angstrom": [7.86, 2.36, 2.75], "bonds_of_the_La_that_was_there_in_r2scan": "O at 2.37, O at 2.41, O at 2.42, O at 2.42, O at 2.60, O at 2.67 Å", "the_host_cells_atoms_by_number_of_bonds_in_r2scan": {"La": {"5": 1, "6": 29, "7": 12}, "O": {"3": 2, "4": 48, "5": 13}}, "structure_before_relaxing_made_from_the_r2scan_host": {"lattice_angstrom": [[11.757, 0.444, 0.135], [0.454, 12.668, -0.64], [0.139, -0.635, 12.331]], "positions_angstrom": {"La1": [8.71, 5.43, 1.19], "La2": [9.55, 11.95, 7.87], "La3": [1.95, 3.36, 6.98], "La4": [11.93, 8.4, 2.04], "La5": [4.25, 1.99, 0.21], "La6": [7.84, 1.66, 11.31], "La7": [10.74, 0.7, 5.07], "La8": [5.92, 7.7, 11.26], "La9": [7.96, 8.59, 8.49], "La10": [1.58, 0.22, 9.69], "La11": [5.89, 8.88, 5.01], "La12": [4.77, 3.44, 4.09], "La13": [8.48, 4.96, 9.33], "La14": [11.64, 6.86, 7.69], "La15": [9.58, 9.23, 5.08], "La16": [0.75, 4.05, 10.49], "La17": [1.77, 1.39, 3.23], "La18": [6.97, 2.6, 7.31], "La19": [8.02, 5.66, 5.15], "La20": [7.64, 12.29, 4.85], "La21": [10.27, 7.35, 11.23], "La22": [2.16, 4.77, 1.53], "La23": [5.25, -0.96, 9.1], "La24": [11.74, 10.65, 10.45], "La25": [5.3, 6.48, 2.18], "La26": [1.14, 10.42, 6.13], "La27": [3.4, 10.69, 11.77], "La28": [4.45, 4.34, 10.56], "La29": [5.99, 12.09, 1.92], "La30": [3.02, 10.23, 2.89], "La31": [3.41, 8.79, 8.27], "La32": [8.03, 10.83, 11.3], "La33": [2.44, 7.03, 4.78], "La34": [10.4, 11.67, 1.53], "La35": [8.1, 8.89, 1.88], "La36": [10.56, 2.59, 7.92], "La37": [-0.41, 4.47, 4.18], "La38": [3.42, 0.09, 6.18], "La39": [2.16, 7.85, -0.99], "La40": [11.33, 1.46, 12.9], "La41": [5.42, 6.02, 7.64], "O42": [1.22, 5.28, 5.9], "O43": [2.26, 9.37, 10.19], "O44": [12.27, 3.6, 2.28], "O45": [11.42, 0.79, 2.72], "O46": [8.13, 8.54, 11.21], "O47": [9.83, 7.42, 1.35], "O48": [8.14, 11.16, 1.25], "O49": [3.04, 2.19, 5.17], "O50": [7.15, 7.37, 3.6], "O51": [9.23, 4.46, 3.45], "O52": [9.61, 6.99, 8.87], "O53": [2.68, 3.68, -0.59], "O54": [0.21, 11.49, 8.22], "O55": [11.57, 2.82, 5.55], "O56": [4.14, 5.89, 12.44], "O57": [7.67, 10.12, 3.98], "O58": [8.8, 4.18, 7.06], "O59": [11.78, 2.26, 10.63], "O60": [3.45, 11.12, 7.32], "O61": [9.78, 4.99, 11.3], "O62": [6.14, 4.03, 8.84], "O63": [3.19, -0.22, 2.12], "O64": [0.87, 6.11, 3.08], "O65": [4.05, 6.95, 9.64], "O66": [11.14, 9.86, 0.01], "O67": [1.39, 9.01, 4.0], "O68": [4.2, 7.62, 6.37], "O69": [7.09, 7.39, 6.56], "O70": [13.69, 14.31, 7.12], "O71": [5.5, 10.52, 0.1], "O72": [5.76, 9.51, 9.17], "O73": [6.49, 4.34, 2.66], "O74": [6.12, 1.35, 4.09], "O75": [7.22, -0.28, 10.12], "O76": [0.99, 5.61, 12.44], "O77": [6.4, 1.03, 0.96], "O78": [5.87, 2.76, 11.55], "O79": [8.88, 1.02, 6.71], "O80": [3.78, -0.25, 10.81], "O81": [12.29, 7.08, 9.96], "O82": [5.61, 0.5, 7.2], "O83": [6.84, 6.63, 9.42], "O84": [1.34, 8.31, 6.98], "O85": [6.98, 7.05, 0.62], "O86": [3.42, 2.74, 2.22], "O87": [8.81, 0.43, 3.86], "O88": [9.71, -0.54, 12.38], "O89": [10.12, 6.95, 5.48], "O90": [10.69, 11.2, 5.74], "O91": [6.01, 4.39, 5.95], "O92": [0.95, -0.69, 11.87], "O93": [3.63, 5.39, 3.43], "O94": [8.66, 2.35, 9.26], "O95": [4.29, 8.31, 3.43], "O96": [7.96, 10.53, 6.83], "O97": [9.0, 3.03, 0.78], "O98": [5.02, 11.23, 4.12], "O99": [2.27, 9.46, 0.83], "O100": [10.22, 9.7, 2.94], "O101": [9.67, 10.15, 9.38], "O102": [11.62, 4.51, 8.41], "O103": [2.73, 4.11, 9.02], "O104": [1.92, 11.98, 4.32], "Lu105": [7.86, 2.36, 2.75]}}, "gap_in_hse06_ev": 4.81, "gap_in_r2scan_ev": 3.78, "levels": [{"charges": "+1/0", "above_valence_edge_in_hse06_ev": 0.74, "below_conduction_edge_in_hse06_ev": 4.07, "above_valence_edge_in_r2scan_ev": 0.18, "notes_on_hse06": ["Here the spin changes on the atoms beside the Lu, and hardly on the Lu itself."]}, {"charges": "0/−1", "above_valence_edge_in_hse06_ev": 4.15, "below_conduction_edge_in_hse06_ev": 0.66, "above_valence_edge_in_r2scan_ev": 3.42, "notes_on_hse06": ["Here a carrier lies mainly on the film's atoms beyond the defect's first neighbours at charge −1, in a trap that the film has anyway or that the defect made."]}], "vertical_levels": [{"from_charge": "+1", "to_charge": "0", "above_valence_edge_in_hse06_ev": 2.58, "below_conduction_edge_in_hse06_ev": 2.24}], "states_in_hse06": [{"charge": "+1", "unpaired_electrons": 1, "carriers": "on or beside the defect", "lowest_of_the_charges_tried_at_fermi_levels": "below 0.74 eV", "formation_energy_in_r2scan_ev": -0.24, "correction_included_in_hse06_ev": 0.03, "bonds_of_the_added_Lu": "O at 2.20, O at 2.23, O at 2.25, O at 2.27, O at 2.29, O at 2.54 Å", "atoms_with_most_spin": [{"atom": "O51", "spin": 0.52, "from_the_added_atom_angstrom": 2.5, "bonds": "La at 2.48, Lu at 2.54, La at 2.57, La at 2.59 Å"}, {"atom": "O73", "spin": 0.48, "from_the_added_atom_angstrom": 2.3, "bonds": "Lu at 2.29, La at 2.56, La at 2.67, La at 2.87, La at 3.02 Å"}], "other_minima": [{"uncorrected_energy_over_this_in_hse06_ev": 0.23, "unpaired_electrons": 1}, {"uncorrected_energy_over_this_in_hse06_ev": 0.37, "unpaired_electrons": 1, "carriers": "some trapped elsewhere in the film"}], "unpaired_electrons_tried_in_either_method": [1], "starts": {"HSE06": 4, "r²SCAN": 10}, "largest_force_ev_per_angstrom": 0.016, "relaxed_positions_of_atoms_that_moved_over_0.15_angstrom": {"La36": [10.47, 2.7, 7.78], "O45": [11.53, 0.68, 2.73], "O51": [9.01, 4.26, 3.44], "O53": [2.81, 3.75, -0.54], "O56": [4.24, 6.03, 12.39], "O59": [11.89, 2.28, 10.83], "O61": [9.63, 4.95, 11.3], "O70": [13.86, 14.34, 7.16], "O71": [5.5, 10.62, -0.02], "O73": [6.82, 4.27, 2.75], "O77": [6.47, 1.14, 1.07], "O87": [8.82, 0.58, 3.67], "O96": [8.13, 10.45, 6.78], "O97": [8.96, 2.92, 0.88], "Lu105": [7.77, 2.2, 2.61]}}, {"charge": "0", "unpaired_electrons": 0, "lowest_of_the_charges_tried_at_fermi_levels": "above 0.74 eV and below 4.15 eV", "formation_energy_in_r2scan_ev": -0.06, "bonds_of_the_added_Lu": "O at 2.17, O at 2.21, O at 2.21, O at 2.24, O at 2.24 Å", "unpaired_electrons_tried_in_either_method": [0], "starts": {"HSE06": 1, "r²SCAN": 10}, "largest_force_ev_per_angstrom": 0.041, "relaxed_positions_of_atoms_that_moved_over_0.15_angstrom": {"La7": [10.65, 0.72, 4.95], "La29": [5.93, 11.94, 1.88], "La36": [10.49, 2.7, 7.75], "O51": [9.38, 4.94, 3.48], "O59": [11.88, 2.29, 10.86], "O61": [9.64, 4.92, 11.34], "O70": [13.91, 14.36, 7.2], "O73": [6.61, 4.09, 2.6], "O74": [6.07, 1.28, 3.94], "O87": [8.76, 0.6, 3.64], "O89": [10.1, 7.14, 5.69], "O96": [8.11, 10.51, 6.75], "O97": [8.93, 2.91, 0.95], "Lu105": [7.55, 2.09, 2.48]}}, {"charge": "−1", "unpaired_electrons": 1, "carriers": "some trapped elsewhere in the film", "lowest_of_the_charges_tried_at_fermi_levels": "above 4.15 eV", "formation_energy_in_r2scan_ev": 3.35, "correction_included_in_hse06_ev": 0.07, "bonds_of_the_added_Lu": "O at 2.17, O at 2.21, O at 2.22, O at 2.23, O at 2.25 Å", "atoms_with_most_spin": [{"atom": "La23", "spin": 0.12, "from_the_added_atom_angstrom": 6.6, "bonds": "O at 2.28, O at 2.32, O at 2.35, O at 2.45, O at 2.62 Å"}, {"atom": "La3", "spin": 0.11, "from_the_added_atom_angstrom": 7.3, "bonds": "O at 2.27, O at 2.31, O at 2.34, O at 2.47, O at 2.65, O at 3.01 Å"}, {"atom": "La38", "spin": 0.11, "from_the_added_atom_angstrom": 5.8, "bonds": "O at 2.34, O at 2.37, O at 2.40, O at 2.42, O at 2.45 Å"}], "other_minima": [{"uncorrected_energy_over_this_in_hse06_ev": 0.13, "unpaired_electrons": 1}], "unpaired_electrons_tried_in_either_method": [1], "starts": {"HSE06": 2, "r²SCAN": 9}, "largest_force_ev_per_angstrom": 0.011, "relaxed_positions_of_atoms_that_moved_over_0.15_angstrom": {"La7": [10.67, 0.77, 4.95], "La15": [9.74, 9.29, 5.1], "La20": [7.71, 12.31, 4.7], "La23": [5.15, -0.76, 9.17], "La29": [5.9, 11.97, 1.85], "La36": [10.48, 2.69, 7.74], "La38": [3.57, 0.07, 6.14], "La40": [11.26, 1.4, 13.03], "O45": [11.54, 0.64, 2.73], "O51": [9.36, 4.93, 3.43], "O59": [11.82, 2.28, 10.95], "O70": [13.2, 14.52, 7.28], "O71": [5.36, 10.48, 0.04], "O72": [5.75, 9.67, 8.94], "O73": [6.57, 4.1, 2.63], "O74": [6.06, 1.26, 3.95], "O80": [3.67, -0.29, 10.95], "O82": [5.82, 0.31, 7.07], "O87": [8.78, 0.67, 3.61], "O89": [10.19, 7.02, 5.6], "O90": [10.78, 11.37, 5.62], "O96": [8.31, 10.4, 6.74], "O97": [8.89, 2.93, 0.94], "O103": [2.55, 4.27, 9.15], "Lu105": [7.53, 2.12, 2.48]}}]}